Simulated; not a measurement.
{"molecule": "SnCl3(NiPr2)", "what": "The cross section and rate for the ionisation of trichloro(diisopropylamido)tin by electrons, with its polarisability, in the gas", "formula": "C6H14Cl3NSn", "ligands": {"NiPr2": "diisopropylamido"}, "about": "Each species is calculated as one molecule in vacuum, in its lowest form found. Molecules are chosen to fill series, and some have never been made.", "series": ["The ions of MCl3(NiPr2), in the gas", "The ions of Sn(NiPr2)X3, in the gas", "The ions of SnCl3X, in the gas"], "method": {"structure": "The lowest form found of the neutral, a singlet, from starts that the learned potential OrbMol-v2 proposed. It was relaxed in ωB97X-D3(BJ), in PySCF.", "cross_section": "The binary-encounter-Bethe (BEB) model of Kim and Rudd (Phys. Rev. A 50, 3954), a formula with no fitted constant, on the binding and kinetic energies of Hartree–Fock orbitals from PySCF 2.15.1. Those are in def2-TZVP. The level with the largest share (97%) of the orbital that ωB97X-D3(BJ)'s ion lacks is moved to ωB97M-V's vertical ionisation energy, as is any that lies above that, and the others keep Hartree–Fock's energies, which are often too deep. The rates depend strongly on those levels, so they're rougher than the peak. It's the total over all the ions that a collision gives, but leaves out excitation followed by autoionisation. Orbitals of like energies are listed together. Atoms beyond Ne have that basis uncontracted, and SBKJC core potentials, after Huo and Kim (Chem. Phys. Lett. 319, 576). Ionisation from those cores is left out.", "on_G₀W₀'s_levels": "The same sum, on ωB97X-D3(BJ)'s orbitals in that basis, with their binding energies from PySCF's G₀W₀ (density-fitted, by analytic continuation), and with no level moved. Each estimates a band of the photoelectron spectrum, without spin–orbit coupling, though beyond about 20 eV a real band often breaks up into satellites. Levels that DFT puts deeper than 40 eV only keep DFT's energies, and are marked so. A level's make-up is Löwdin's, in the free atoms' orbitals.", "dipole_and_polarisability": "ωB97M-V without its VV10 term, in PySCF, with all electrons in x2c-TZVPPall and diffuse functions. The polarisability is the electronic part alone, from the dipole in small static fields."}, "checks_against_measurements": ["On 13 measured peak cross sections of main-group molecules (etchants, CO2 and halides of Si, Ga, Ge and Sn), BEB on Hartree–Fock's levels is off by a mean of 1.54 Å² (20.6%), and it misses the limits that were set beforehand (20% in values, 50% in their differences, and 85% of those with the right sign). Its mean signed error is -9.8%, and its largest is 3.71 Å². Its differences between related molecules are 38% off, and 10 of the 11 that are clearly not zero have the right sign. On those 13, BEB on G₀W₀'s levels is off by 22.7%, and misses the limits too. On 7 more (alcohols, oxides of nitrogen and C2H2), which are too few to judge, the two are off by 12.5% and 20.6%, or 16.1% and 19.5% with a rough value for SiMe4.", "The rates, and the cross sections away from the peak, aren't checked.", "On 240 measured photoelectron bands up to 20 eV, of 50 small closed-shell molecules with no metal (matched in order), G₀W₀ is off by a mean of 0.24 eV (1.6%) and at most 1.0 eV, which passes the limit of 3% that was set beforehand. On 58 measured first bands of closed shells, many with heavy atoms, G₀W₀ is off by a mean of 0.15 eV (1.3%) and at most 0.5 eV, which passes the limit of 3% that was set beforehand. Radicals' aren't checked.", "On 16 measured polarisabilities (of hydrides, halides, three metallocenes and OsO4), ωB97M-V is off by a mean of 0.31 Å³ (3.6%), which passes the limit of 6% that was set beforehand, as do its trends. It had no case like this one, so this counts as unchecked."], "vertical_ionisation_energy_eV": {"ωB97M-V": 8.51, "PBE0-D3(BJ)": 8.31, "r²SCAN-D4": 8.21, "B2GP-PLYP-D3(BJ)": 8.5}, "Hartree–Fock_orbitals_[binding_eV,kinetic_eV,electrons]": [[10.1, 45.0, 2, "moved to the ionisation energy"], [12.0, 33.5, 2], [12.6, 24.6, 6], [12.9, 26.3, 2], [13.0, 23.1, 2], [13.3, 27.1, 2], [13.4, 33.5, 2], [13.6, 28.4, 2], [14.0, 31.1, 4], [14.4, 22.3, 4], [14.8, 27.5, 4], [15.1, 25.7, 2], [15.7, 27.4, 4], [16.6, 27.6, 4], [17.1, 25.7, 2], [17.9, 24.5, 2], [18.7, 26.9, 2], [21.0, 32.9, 2], [22.7, 34.8, 2], [25.7, 34.9, 4], [27.1, 39.8, 2], [29.2, 31.7, 2], [29.3, 15.6, 2], [29.5, 18.0, 2], [30.1, 13.5, 2], [33.1, 43.1, 2], [306.0, 435.9, 12], [423.5, 601.9, 2]], "BEB_cross_section_Å²": {"10 eV": 0.235, "12 eV": 0.547, "15 eV": 2.69, "20 eV": 9.32, "30 eV": 19.1, "50 eV": 27.4, "70 eV": 29.1, "100 eV": 28.3, "200 eV": 22.3, "500 eV": 13.0, "1000 eV": 7.83}, "its_peak": {"eV": 74, "Å²": 29.2}, "BEB_rate_coefficient_for_Maxwellian_electrons_m³_per_s": {"kT = 2 eV": {"value": 5e-16, "with_the_methods'_highest_and_lowest_ionisation_energies": [5e-16, 5.5e-16]}, "kT = 3 eV": {"value": 4.4e-15, "with_the_methods'_highest_and_lowest_ionisation_energies": [4.4e-15, 4.6e-15]}, "kT = 5 eV": {"value": 3.2e-14, "with_the_methods'_highest_and_lowest_ionisation_energies": [3.2e-14, 3.3e-14]}, "kT = 10 eV": {"value": 1.9e-13, "with_the_methods'_highest_and_lowest_ionisation_energies": [1.9e-13, 1.9e-13]}}, "on_G₀W₀'s_levels": {"G₀W₀_levels_[binding_eV,kinetic_eV,electrons,make-up]": [[8.9, 46.1, 2, "68% N 2p"], [11.3, 33.7, 2, "34% Cl 3p, 27% C 2p"], [11.8, 25.0, 6, "92% Cl 3p"], [12.1, 26.7, 2, "70% Cl 3p"], [12.2, 23.2, 2, "95% Cl 3p"], [12.4, 27.1, 2, "54% Cl 3p, 23% C 2p"], [12.5, 33.9, 2, "70% C 2p, 25% H 1s"], [12.6, 28.7, 2, "43% Cl 3p, 32% C 2p"], [13.1, 32.1, 4, "54% C 2p, 30% H 1s"], [13.4, 24.3, 2, "57% Cl 3p"], [13.6, 21.5, 2, "78% Cl 3p"], [13.9, 28.0, 4, "48% C 2p, 30% H 1s"], [14.1, 25.4, 2, "46% C 2p, 28% H 1s"], [14.5, 29.0, 2, "70% C 2p, 26% H 1s"], [14.8, 27.4, 2, "50% C 2p, 28% H 1s"], [15.3, 28.1, 4, "60% C 2p, 22% H 1s"], [15.8, 27.1, 2, "53% C 2p"], [16.5, 24.6, 2, "42% C 2p"], [17.2, 28.2, 2, "39% C 2p"], [18.8, 31.8, 2, "26% C 2p, 21% H 1s"], [20.3, 35.3, 2, "29% C 2s, 27% H 1s"], [22.7, 35.7, 4, "48% C 2s, 33% H 1s"], [23.5, 40.7, 2, "38% C 2s, 22% H 1s"], [24.7, 15.0, 2, "88% Cl 3s"], [24.9, 16.6, 2, "79% Cl 3s"], [25.2, 35.0, 2, "55% C 2s"], [25.5, 13.7, 2, "79% Cl 3s"], [28.1, 43.2, 2, "37% N 2s, 32% C 2s"], [280.0, 435.5, 12, "99% C 1s", "DFT's"], [392.4, 601.4, 2, "100% N 1s", "DFT's"]], "BEB_cross_section_Å²": {"10 eV": 0.159, "12 eV": 0.583, "15 eV": 4.06, "20 eV": 11.9, "30 eV": 22.8, "50 eV": 31.5, "70 eV": 33.0, "100 eV": 31.8, "200 eV": 24.7, "500 eV": 14.3, "1000 eV": 8.57}, "its_peak": {"eV": 71, "Å²": 33.0}, "BEB_rate_coefficient_for_Maxwellian_electrons_m³_per_s": {"kT = 2 eV": 6.2e-16, "kT = 3 eV": 5.7e-15, "kT = 5 eV": 4.1e-14, "kT = 10 eV": 2.3e-13}, "agreement": "Its first level, at 8.86 eV, is 4% above ωB97M-V's vertical ionisation energy. Its peak is 13% above that on Hartree–Fock's levels, and its rate at kT = 3 eV is 29% above theirs."}, "in_ωB97M-V": {"dipole_moment_D": 3.63, "mean_polarisability_Å³": 23.7}, "atoms_in_ωB97X-D3(BJ)_Å": "Sn 0.000 0.000 0.000; Cl -1.211 -0.881 -1.753; Cl -0.475 2.244 -0.012; Cl -0.902 -0.891 1.910; C 1.740 -2.696 -0.224; C 2.580 -1.500 0.230; C 2.896 -1.557 1.725; N 1.957 -0.211 -0.119; C 2.638 0.649 -1.105; C 3.987 1.131 -0.567; C 2.763 -0.006 -2.485; H 0.776 -2.734 0.314; H 1.531 -2.647 -1.303; H 2.256 -3.645 -0.010; H 3.533 -1.543 -0.320; H 1.970 -1.504 2.320; H 3.535 -0.710 2.015; H 3.414 -2.495 1.984; H 2.006 1.546 -1.218; H 4.693 0.295 -0.435; H 3.857 1.631 0.404; H 4.447 1.843 -1.270; H 1.774 -0.300 -2.871; H 3.218 0.691 -3.206; H 3.396 -0.906 -2.448", "run_times": ["ωB97X-D3(BJ) relaxations of a neutral species, with its vibrations, and its single points in four functionals and with spin–orbit coupling, and its ions at that structure, its Hartree–Fock orbitals and its dipole in small fields, in PySCF (25 atoms): 1,408 s on 16 vCPUs (AMD EPYC).", "ωB97X-D3(BJ) single points of a neutral and its cation, with the neutral's Hartree–Fock orbitals and G0W0 levels, in PySCF (25 atoms): 307 s on 16 vCPUs (AMD EPYC)."]}